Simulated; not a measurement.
{"formula": "Li2CrV(PO4)2(OH)2", "space_group": "P-1", "property": "effective masses", "method": {"name": "r²SCAN+U without spin–orbit coupling or phonons, as the bare bands' conductivity masses, averaged over each edge's carriers at 300 K", "program": "The DFT code and BoltzTraP2 26.3.1"}, "notes": ["A carrier's mass is the harmonic mean over directions.", "The distance to the next band is the least at one k-point, among the states within 0.1 eV of the edge.", "A density-of-states mass is that of one band with both spins which would hold as many carriers.", "The moments are held in their order, which a real crystal may have lost at 300 K. Another order, even of nearly the same energy, can halve or double a heavy mass.", "Values are capped at 50 mₑ. A heavier mass is only rough, and the interpolation's noise can make it far too light.", "These masses can depend strongly on the U, and with the same U two codes differed by a quarter in one of our tests. Real carriers in such a crystal may hop as small polarons, which are left out.", "Coordinates of k are in the reciprocal axes of the conventional cell.", "The remaining notes are on the crystal's structure and ground state.", "In our tests on oxides, the gap in r²SCAN with a U missed measured ones by 0.5 eV on average, and was about as often too wide as too narrow.", "r²SCAN+U can choose the wrong magnetic order, or give one to a crystal that really has none."], "caution": "Some of these results are doubtful; see the notes after them.", "values": {"electron_mass_mₑ": 12, "electron_masses_by_direction_mₑ": {"along a": 5.0, "at 8° from b": 26, "at 5° from the normal to the ab plane": "over 50"}, "electron_density_of_states_mass_mₑ": 7.7, "effective_density_of_conduction_states_at_300_K_per_cm3": 5.3e+20, "conduction_bottom_at": "zone-boundary point k = (0, 0.5, 0)", "distance_to_the_next_conduction_band_of_its_spin_eV": 0.99, "distance_to_the_conduction_bottom_of_the_other_spin_eV": 1.25, "hole_mass_mₑ": 9.4, "hole_masses_by_direction_mₑ": {"at 17° from a": 5.2, "at 5° from [101]": 9.6, "normal to the ac plane": 48}, "hole_density_of_states_mass_mₑ": 8.6, "effective_density_of_valence_states_at_300_K_per_cm3": 6.4e+20, "valence_top_at": "zone-boundary point k = (0.5, −0.5, 0)", "distance_to_the_next_valence_band_of_its_spin_eV": 0.0, "distance_to_the_valence_top_of_the_other_spin_eV": 1.63}, "structure": {"cell": {"a": 5.113, "b": 5.315, "c": 7.248, "alpha": 106.4, "beta": 109.02, "gamma": 97.6}, "sites": [["Li", "2i", 0.2557, 0.6064, 0.6761], ["Cr", "1a", 0, 0, 0], ["V", "1b", 0, 0, 0.5], ["H", "2i", 0.3576, 0.0656, 0.8478], ["P", "2i", 0.321, 0.6351, 0.2672], ["O", "2i", 0.1115, 0.6574, 0.3819], ["O", "2i", 0.1606, 0.9555, 0.7792], ["O", "2i", 0.2637, 0.7869, 0.113], ["O", "2i", 0.3085, 0.3363, 0.1617], ["O", "2i", 0.3717, 0.2503, 0.571]], "relaxed_in": "r²SCAN+U (U = 1 eV on Cr and 1 eV on V)", "starting_structure": "a calculated one from the Materials Project"}, "ground_state": {"method": "r²SCAN+U", "program": "dft", "energy_above_hull_meV_per_atom": 2, "magnetic_order": "ferromagnetic", "kind_of_order_is_decided_in_this_method": false}, "notes_on_the_results": {"notes": ["Electrons, whose edge lies at the zone-boundary point k = (0, 0.5, 0): 5.01 mₑ along a, 25.9 at 8° from b and 160 at 5° from the normal to the ab plane, with a harmonic mean of 12.3. Their density-of-states mass, that of one band with both spins which would hold as many carriers as all their valleys do, is 7.65 mₑ. At the edge's own wavevector, the next band of its spin lies 1.12 eV higher. Among the states within 0.1 eV of the edge, that vertical distance falls to about 0.99 eV. The other spin's edge lies about 1.25 eV higher.", "HSE06 puts the valence top at zone-boundary point k = (0, 0, 0.5), so the holes' masses may differ from these.", "The gap of these bands, 1.67 eV, is well under HSE06's, 3.34, but HSE06 can overstate the gaps of such compounds, so either may be the nearer.", "The remaining notes are on the crystal's structure and ground state.", "The magnetic order is undecided, since the lowest states are too close to rank with confidence."], "on_the_method": {"known_error": "We have no test on magnets or on bands as narrow as its electrons' and holes', whose masses depend strongly on the functional and the U, and whose real carriers often hop as small polarons."}}, "run_times": {"this_property": ["r²SCAN+U single point with band energies, 5 runs (18 atoms, 270 k-points, spin-polarised): from 23 s to 48 s (both of those: bands at 320 k-points) on 16 vCPUs, summing to 2.9 min.", "BoltzTraP2, band interpolation and Boltzmann transport (18 atoms, 3 bands, 516 irreducible k-points): 8 s on 4 vCPUs (Intel Xeon).", "Together these used 47 vCPU-minutes."]}}